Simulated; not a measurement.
{"formula": "Y2Au6Al", "space_group": "P-3m1", "property": "relaxed structure and formation energy", "method": {"name": "r²SCAN", "program": "our DFT code", "known_error": "On alloys and other crystals with few anions or none in our tests, it missed measured formation enthalpies by 0.05 eV per atom and volumes by 1.5% on average. Its competing phases and elements may have used any of our builds. Put on one zero, their energies agreed within 0.13 meV per atom in nine of ten, but about one magnetic run in fifty ended in another state."}, "notes": ["A learned potential took the relaxation's first steps, and DFT finished it. No distortion of lower symmetry was looked for, except any that an order of spins or orbitals brings, so the crystal may be unstable against one.", "The values with spin–orbit coupling rest on a further run, with no atom moved. All the others leave it out. In our tests on six compounds, our DFT code and VASP differed by 0.01 eV per atom on average in the coupling's effect on the formation energy.", "The hull is built from a list of measured and predicted phases of these elements, in the same method. Most of those were relaxed by a learned potential and then loosely by DFT, which in a few left the potential's cell as it was.", "In our tests the cohesive energies of 22 transition metals missed by 0.4 eV per atom on average, and a compound carries its elements' errors in proportion.", "The states at the Fermi level are averaged over about 0.1 eV.", "The formation energy is relative to hcp Y (ferromagnetic in r²SCAN, unlike the real metal; the moments lower that metal by about 40 meV per Y atom), fcc Au and fcc Al.", "Our list of phases has no other structure of this formula, so none was compared."], "structure": {"cell": {"a": 6.073, "c": 5.638}, "sites": [["Y", "2d", "1/3", "2/3", 0.1588], ["Au", "6i", 0.178, 0.822, 0.6917], ["Al", "1a", 0, 0, 0]], "relaxed_in": "r²SCAN", "before_relaxation": {"source": "a calculated one from the Alexandria database", "space_group": "P-3m1", "cell": {"a": 6.299, "c": 5.391}, "sites": [["Y", "2d", "1/3", "2/3", 0.1765], ["Au", "6i", 0.1808, 0.8192, 0.697], ["Al", "1a", 0, 0, 0]]}}, "values": {"formation_energy_eV_per_atom": -0.699, "energy_above_hull_meV_per_atom": 57, "cohesive_energy_eV_per_atom": 4.3, "band_gap_eV": 0.0, "states_at_fermi_level_per_eV_per_atom": 0.37, "unenhanced_sommerfeld_coefficient_mJ_per_K2_per_mol_of_atoms": 0.87, "density_g_per_cm3": 12.79, "volume_Å3_per_atom": 20.01, "magnetic_order": "none", "formation_energy_with_spin_orbit_eV_per_atom": -0.714, "band_gap_with_spin_orbit_eV": 0.0, "states_at_fermi_level_with_spin_orbit_per_eV_per_atom": 0.4, "dimensions_of_bonding": 3, "is_polar": false, "nearest_neighbours_Å": {"Au–Al": 2.55, "Y–Au": 3.1}, "neighbours": {"Y": "12 Au (3 at 3.10, 6 at 3.15 and 3 at 3.42 Å)", "Au": "1 Al at 2.55 Å, 4 Au (2 at 2.83 and 2 at 2.86 Å) and 4 Y (1 at 3.10, 2 at 3.15 and 1 at 3.42 Å) [2 more Au at 3.24 Å]", "Al": "6 Au at 2.55 Å [octahedron, angles 79 to 101°]"}, "shortest_distances_of_other_pairs_Å": {"Y–Al": 3.62, "Y–Y": 3.94}, "lowest_mixture_of_other_formulas": [{"formula": "Y2Au9Al3", "space_group": "C2/c", "share_of_atoms": 0.518, "formation_energy_eV_per_atom": -0.651, "structure_is_from": "Alexandria"}, {"formula": "YAu2", "space_group": "I4/mmm", "share_of_atoms": 0.333, "formation_energy_eV_per_atom": -0.919, "structure_is_from": "the Materials Project"}, {"formula": "YAu3", "space_group": "Pmmn", "share_of_atoms": 0.148, "formation_energy_eV_per_atom": -0.759, "structure_is_from": "the Materials Project"}], "energy_above_that_mixture_meV_per_atom": 57}, "notes_on_the_results": {"notes": ["No lower state came from starting with parallel or opposed spins."]}, "run_times": {"relaxation_and_ground_state": ["The learned potential PET-MAD, first guess at the structure, which DFT may not use (9 atoms): 12 s on 4 vCPUs (Intel Xeon).", "Our DFT code, r²SCAN single point, 8 runs (9 atoms): from 11 s (4×4×4 k-mesh, spin-polarised) to 26 s (576 k-points) on 4 vCPUs (AMD EPYC), summing to 2.2 min.", "Our DFT code, r²SCAN single point, 4 runs (18 atoms, spin-polarised, light settings): from 10 s to 22 s (both of those: 144 k-points) on 16 vCPUs (AMD EPYC), summing to 60 s.", "Our DFT code, r²SCAN relaxation, 2 runs (9 atoms): 10 s (252 k-points, 6 steps) and 15 s (576 k-points, 7 steps) on 16 vCPUs (AMD EPYC).", "Our DFT code, r²SCAN single point with band energies (9 atoms, 336 k-points, bands at 188 k-points): 11 s on 16 vCPUs (AMD EPYC).", "Our DFT code, r²SCAN single point with density of states (9 atoms, 5×5×5 k-mesh, 10×10×10 k-mesh for the density of states): 24 s on 4 vCPUs (AMD EPYC).", "Our DFT code, r²SCAN+SOC single point with density of states (9 atoms, 5×5×5 k-mesh, 10×10×10 k-mesh for the density of states): 17 s on 16 vCPUs (AMD EPYC).", "Together these used 42 vCPU-minutes."]}}